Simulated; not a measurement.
{"formula": "NbSe2", "space_group": "P-6m2", "property": "magnetic ground state among collinear orders", "method": {"name": "r²SCAN+rVV10", "program": "dft", "known_error": "On metals with no moment on V to Ni or in an f shell in our tests, it told rightly whether a magnet has a net moment or is an antiferromagnet in 4 of 7, gave moments to 7 of 18 that have no magnetic order, and made weak magnets' moments several times too large. Its competing phases and elements may have used any of our builds. Put on one zero, their energies agreed within 0.13 meV per atom in nine of ten, but about one magnetic run in fifty ended in another state."}, "notes": ["The moments are spins alone, and a site's is that within a sphere whose radius is about 0.4 of its atom's shortest bond.", "A label such as Nb1 counts that element's sites, in the structure's order.", "The polarisation is averaged over about 0.1 eV.", "A crystal with this formula and space group has been made, but this one began from another, predicted structure, and needn't have the same arrangement of atoms.", "r²SCAN+rVV10 can give a metal moments that are too large, or that the real one lacks, and can choose the wrong order."], "caution": "Some of these results are doubtful; see the notes after them.", "values": {"magnetic_order": "ferrimagnetic", "kind_of_order_is_decided_in_this_method": false, "net_moment_μB_per_formula_unit": 0.06, "magnetisation_T": 0.011, "site_moments_μB": {"Nb1": -0.48, "Nb2": 0.5, "Nb3": 0.07}, "spin_polarisation_at_fermi_level_percent": 4, "list_of_orders": [{"order": "spins opposed in none of the Nb1–Nb1 pairs at 3.48 Å, none of the Nb2–Nb2 pairs at 3.48 Å and half of the Nb1–Nb2 pairs at 12.84 Å", "energy_meV_per_magnetic_atom": -0.6}, {"order": "the ground state's order (spins opposed in none of the Nb1–Nb1 pairs at 3.48 Å, none of the Nb2–Nb2 pairs at 3.48 Å and all of the Nb1–Nb2 pairs at 12.84 Å)", "energy_meV_per_magnetic_atom": 0.0}, {"order": "parallel spins", "energy_meV_per_magnetic_atom": 0}]}, "structure": {"cell": {"a": 3.481, "c": 25.334}, "sites": [["Nb", "1a", 0, 0, 0], ["Nb", "1d", "1/3", "2/3", 0.5], ["Nb", "2g", 0, 0, 0.2489], ["Se", "2h", "1/3", "2/3", 0.0656], ["Se", "2h", "1/3", "2/3", 0.3141], ["Se", "2i", "2/3", "1/3", 0.1839], ["Se", "2i", "2/3", "1/3", 0.4343]], "relaxed_in": "r²SCAN+rVV10", "starting_structure": "a calculated one from the Alexandria database"}, "ground_state": {"method": "r²SCAN+rVV10", "program": "dft", "energy_above_hull_meV_per_atom": 22}, "notes_on_the_results": {"notes": ["By their coarse meshes of k-points, the list's energies can be several meV off.", "The crystal lies 22 meV per atom above another structure of this formula, a measured one (COD 1539310) in space group P6_3/mmc.", "The magnetic order is undecided, since the lowest states are too close to rank with confidence. The values are for one of them. Spins are parallel out to 12.55 Å, and opposed in all of the Nb1–Nb2 pairs at 12.83 Å and in all at 13.29 Å.", "No state is clearly lower than this one, of those found from 13 collinear starts. The list's distances and energies, per magnetic atom, are from rougher runs with fewer k-points, on the structure relaxed from parallel spins. With the two compared states relaxed and with the full k-points, this state lies 0.4 meV per magnetic atom below parallel spins. The list leaves out further states, from +9.1 up. The atoms that count as magnetic here are half of the Nb."]}}